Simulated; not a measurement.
{"formula": "MnTiN2", "space_group": "Pnma", "property": "orbital make-up of the electronic states", "method": {"name": "r²SCAN, with Löwdin's projections of the states", "program": "our DFT code", "known_error": "In our tests on 61 crystals, our DFT code and VASP agreed within 0.05 eV on a centre and 1 point on a share nine times in ten, but another choice of orbitals often changes a share by 10 to 60% of itself, and typically moves a centre by 0.1 eV, or by 0.3 for an early metal's d and 0.7 for a metal's p."}, "notes": ["Our DFT code projects the states on free atoms' orbitals, made orthogonal by Löwdin's method, and our own script averages over energy, so counts and shares are approximate.", "A shell's centre is the mean energy of the middle 80% of its filled states, over all its element's atoms, and its marks are the means around their 10% and 90% points. Its count includes its share of the bonds, so a formally empty shell has one too.", "What a shell has below the lowest energy that is counted, as in the 2s bands of N, O and F, is left out, so its count can be short.", "Energies are from the Fermi level, and states are counted down to −12 eV. A shell may have gaps between its marks, so its centre is a mean and needn't be a level. Weight in a distant band can pull a mark far out, and the centre too.", "Densities of states are of both spins, and are converged to about 5%, except beside narrow peaks and in dips. Those at the Fermi level are averaged over about 0.1 eV, so beside a steep edge they take in its tail.", "The rest of the states lies in shells that aren't named, such as most elements' outer s, or in no orbital, as between the atoms. Most metals' empty p shells aren't projected on, so their neighbours' counts and shares take in part of that weight.", "The remaining notes are on the crystal's structure and ground state.", "r²SCAN can give a metal moments that are too large, or that the real one lacks, and can choose the wrong order."], "structure": {"cell": {"a": 6.083, "b": 4.183, "c": 6.972}, "sites": [["Mn", "4c", 0.0829, 0.25, 0.1244], ["Ti", "4c", 0.0853, 0.25, 0.6259], ["N", "4c", 0.4122, 0.25, 0.6343], ["N", "4c", 0.4207, 0.25, 0.1171]], "relaxed_in": "r²SCAN", "starting_structure": "a calculated one from the Alexandria database"}, "values": {"filled_shells": {"Mn 3d": {"electrons_per_atom": 5.3, "centre_eV": -3.61, "lower_mark_eV": -6.1, "upper_mark_eV": -1.5}, "Ti 3d": {"electrons_per_atom": 2.3, "centre_eV": -4.5, "lower_mark_eV": -6.7, "upper_mark_eV": -1.0}, "N 2p": {"electrons_per_atom": 4.3, "centre_eV": -5.23, "lower_mark_eV": -6.9, "upper_mark_eV": -2.6}}, "states_at_the_fermi_level_per_eV_per_atom": 0.26, "mean_states_per_eV_per_atom_in_ranges_from_the_fermi_level": {"−1.5 to 0 eV": 0.16, "−0.3 to 0 eV": 0.22, "0 to 0.3 eV": 0.32, "0 to 1.5 eV": 0.59}, "shares_at_the_fermi_level_percent": {"Ti 3d": 43, "Mn 3d": 35, "N 2p": 16, "the rest": 6}, "states_at_the_fermi_level_per_eV_per_atom_of_its_element": {"Mn 3d": 0.36, "Ti 3d": 0.45, "N 2p": 0.086}}, "ground_state": {"method": "r²SCAN", "program": "our DFT code", "energy_above_hull_meV_per_atom": 1, "magnetic_order": "antiferromagnetic"}, "notes_on_the_results": {"notes": ["Within 1.5 eV of the Fermi level the density of states, per eV and atom and averaged over about 0.1 eV, is highest (1.03) at +1.45 eV. Within 1.5 eV of the Fermi level it is lowest (0.100) at −1.10 eV."]}, "run_times": {"this_property": ["Our DFT code, r²SCAN single point with density of states (16 atoms, 270 k-points, 1,760-point k-mesh for the density of states, spin-polarised): 1.8 min on 16 vCPUs (AMD EPYC)."]}}